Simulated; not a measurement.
{"material": "amorphous Ge₅Te₆₂Se₃₃", "nominal_atomic_percent": {"Ge": 5.0, "Se": 33.0, "Te": 62.0}, "how_its_cells_were_made": "A learned potential (a NEP) cooled 6 melts of about 100 atoms (starting temperature 1200 K) at 0.7 K/ps, under 0.3 GPa, and another, PET-MAD, annealed them. VASP, in r²SCAN+rVV10 without spin, then relaxed each glass's atoms and volume at 0 K. The melts were cooled under a load, which was chosen to bring six trial glasses near their measured densities. So fast a quench leaves more disorder than a real glass has, and the composition may really crystallise or unmix.", "cell": "Number 4 of 6. One cell's values scatter about the glass's.", "atoms_in_the_cell": {"Ge": 5, "Se": 33, "Te": 62}, "structure": {"method": "A learned potential's quench, last relaxed in r²SCAN+rVV10 by our DFT code.", "cubic_cell_side_angstrom": 15.115, "positions_angstrom": {"Ge": [[6.43, 8.29, 3.94], [5.64, 11.14, 2.87], [1.16, 7.06, 4.8], [11.46, 4.62, 4.33], [8.81, 7.16, 1.62]], "Se": [[1.71, 2.03, 3.97], [11.31, 9.37, 6.69], [0.69, 14.87, 11.77], [11.04, 6.26, 1.45], [5.64, 8.99, 1.79], [3.51, 12.19, 2.71], [12.24, 10.31, 0.88], [11.38, 6.93, 9.42], [5.06, 0.69, 8.72], [8.81, 8.16, 3.78], [1.62, 9.1, 12.95], [5.3, 11.35, 11.39], [15.04, 5.48, 12.76], [2.69, 8.86, 5.05], [13.63, 9.4, 12.4], [12.19, 4.17, 6.55], [1.73, 5.22, 6.19], [7.06, 5.46, 1.74], [1.76, 4.2, 13.63], [13.69, 6.6, 9.21], [5.42, 2.47, 3.36], [1.6, 11.26, 7.13], [14.1, 7.83, 5.56], [7.46, 12.44, 2.05], [5.36, 6.36, 4.78], [0.57, 1.86, 8.5], [8.58, 8.65, 14.89], [0.78, 6.58, 2.5], [12.54, 3.05, 2.97], [5.95, 10.33, 5.11], [11.95, 6.85, 3.54], [7.88, 7.66, 7.55], [14.22, 14.6, 2.46]], "Te": [[0.45, 2.43, 15.01], [0.72, 12.39, 15.11], [5.75, 5.41, 10.71], [10.18, 7.37, 13.38], [5.74, 2.25, 11.78], [1.12, 13.18, 8.77], [7.18, 9.22, 11.39], [5.81, 13.96, 14.48], [8.83, 4.65, 4.44], [4.54, 8.06, 11.21], [1.68, 11.67, 12.67], [13.68, 0.36, 13.01], [1.17, 9.01, 1.65], [8.78, 1.86, 4.39], [4.84, 14.27, 5.54], [11.59, 1.12, 9.27], [8.88, 9.89, 7.1], [0.32, 13.43, 4.32], [10.0, 0.87, 13.42], [11.62, 13.73, 2.86], [6.39, 4.46, 8.06], [13.18, 4.35, 14.38], [10.43, 13.1, 8.06], [1.9, 6.56, 10.79], [0.06, 3.73, 4.88], [11.28, 2.04, 0.73], [5.15, 1.86, 6.29], [7.58, 0.62, 9.31], [8.82, 3.32, 8.51], [13.07, 12.29, 14.65], [1.65, 2.12, 10.8], [11.78, 14.23, 11.3], [5.09, 11.51, 8.88], [7.7, 12.58, 12.93], [4.21, 7.69, 6.75], [14.66, 8.6, 7.95], [9.0, 12.64, 4.11], [8.7, 1.42, 1.73], [2.92, 9.77, 8.86], [11.66, 11.16, 4.57], [8.39, 6.54, 11.09], [11.35, 4.19, 12.25], [13.5, 13.9, 6.57], [3.29, 1.76, 0.08], [6.91, 3.13, 14.06], [14.54, 10.8, 4.3], [10.21, 5.86, 7.29], [3.28, 3.45, 2.46], [2.17, 0.23, 7.3], [4.27, 14.7, 2.85], [8.82, 11.29, 9.68], [3.21, 8.72, 14.92], [13.07, 3.13, 10.35], [3.09, 4.51, 9.45], [11.94, 0.32, 5.07], [5.56, 5.51, 14.79], [12.89, 8.24, 14.49], [9.78, 13.45, 14.55], [4.17, 0.0, 12.62], [11.32, 10.2, 11.26], [8.19, 14.3, 6.94], [13.02, 11.94, 9.96]]}}, "density": {"method": "The volume that VASP's r²SCAN+rVV10 gave after the learned potential's quench.", "known_error": "It was about 4% under the measured density in 32 chalcogenide glasses and films.", "g_per_cm3": 5.23}, "thermal_conductivity": {"method": "Calculated by the harmonic theory of Allen and Feldman, in r²SCAN+rVV10 without spin, by our plane-wave PAW DFT code. That relaxed the cell's atoms again at its volume, to 0.003 eV/Å, and found its force constants by perturbation theory, at 300 eV and Γ. They were interpolated to 4×4×4 wavevectors, with the long-ranged forces of the Born charges. A mode's diffusivity sums its couplings to the others by the heat flux, and we gave that sum's delta function a Gaussian's standard deviation of 0.28 meV, which is four spacings of the lower half of the modes. The modes have Bose–Einstein statistics, and the structure is frozen at every temperature. Anharmonicity, the long free paths of sound waves, any electrons' heat and a film's interfaces are left out.", "known_error": "It usually reads low, and it failed its check on changes. For about 35 chalcogenide glasses and films at room temperature, it gave a median of about 0.75 of the measured value, and 0.6 to 1.15 for eight in ten. Most bulk selenides read about 0.7, as did Ge₂Sb₂Te₅, the best-measured film, while one laboratory's films and two Te-rich glasses mostly read high. It followed the changes among bulk Ge–Ga–Se glasses, but among like tellurides it did worse than assuming none. Other temperatures are unchecked, and many such glasses soften or crystallise below 600 K.", "cautions": ["Some of these results are doubtful; see the notes after them."], "at_300_k_w_per_m_k": 0.133, "along_x_y_and_z_at_300_k_w_per_m_k": [0.14, 0.133, 0.126], "by_temperature_w_per_m_k": {"100 K": 0.126, "150 K": 0.13, "200 K": 0.132, "250 K": 0.133, "300 K": 0.133, "400 K": 0.134, "500 K": 0.134, "600 K": 0.134}, "notes_on_the_results": {"cautions": ["In this cell, some interpolated modes away from Γ are imaginary, and are left out."]}}, "dielectric_response": {"method": "Perturbation theory in r²SCAN+rVV10 by our DFT code, on one shifted k-point, with the ions' part from the harmonic modes at Γ. One soft mode can dominate that part in a cell.", "known_error": "These weren't checked against measurements, and defect levels in a quenched cell's gap can inflate them. In 99 chalcogenide cells the electronic constant was a median 6% above that of a method in VASP, and the static one 9%. In this cell, the program warned that the k-points may be too few for this response.", "electronic_dielectric_constant": 15.2, "static_dielectric_constant": 33.5, "mean_born_charges_e": {"Ge": 2.73, "Se": -1.19, "Te": 0.42}}, "run_times": ["r²SCAN+rVV10 relaxation, perturbation theory with a field and Allen–Feldman sums in our DFT code (100 atoms): 3,658 s on 16 vCPUs (AMD EPYC)."]}